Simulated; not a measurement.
{"formula": "AgTa2F11", "space_group": "Ibam", "property": "effective masses", "method": {"name": "r²SCAN without spin–orbit coupling or phonons, as the bare bands' conductivity masses, averaged over each edge's carriers at 300 K", "program": "The DFT code and BoltzTraP2 26.3.1"}, "notes": ["A carrier's mass is the harmonic mean over directions.", "The distance to the next band is the least at one k-point, among the states within 0.1 eV of the edge.", "A density-of-states mass gives the effective density of states at 300 K, and can lie under the conductivity mass where a band isn't parabolic.", "Spin–orbit coupling on its heavy atoms can change the masses markedly.", "Coordinates of k are in the reciprocal axes of the conventional cell.", "The remaining notes are on the crystal's structure and ground state.", "r²SCAN puts Cu's and Ag's filled d levels too high, so such a compound's gap is typically 1 to 2 eV too narrow, and can close.", "With spin–orbit coupling a gap in r²SCAN is usually too narrow, so it needn't be nearer the real one than the gap without."], "caution": "Some of these results are doubtful; see the notes after them.", "structure": {"cell": {"a": 7.798, "b": 10.058, "c": 10.881}, "sites": [["Ag", "4a", 0, 0, 0.25], ["Ta", "8j", 0.1197, 0.3159, 0], ["F", "4d", 0.5, 0, 0], ["F", "8j", 0.1314, 0.7117, 0], ["F", "16k", 0.1033, 0.1836, 0.1234], ["F", "16k", 0.2438, 0.4077, 0.1228]], "relaxed_in": "r²SCAN", "starting_structure": "a calculated one from the Alexandria database"}, "values": {"electron_mass_mₑ": 5.2, "electron_masses_by_direction_mₑ": {"along a": 2.9, "along b": 5.6, "along c": 21}, "electron_density_of_states_mass_mₑ": 7.0, "effective_density_of_conduction_states_at_300_K_per_cm3": 4.6e+20, "conduction_bottom_at": "Γ", "distance_to_the_next_conduction_band_eV": 0.0, "hole_mass_mₑ": 26, "hole_masses_by_direction_mₑ": {"along c": 16, "along b": 31, "along a": "over 50"}, "hole_density_of_states_mass_mₑ": 15, "effective_density_of_valence_states_at_300_K_per_cm3": 1.5e+21, "valence_top_at": "zone-boundary point k = (0, 0, 1)", "distance_to_the_next_valence_band_eV": 0.0}, "ground_state": {"method": "r²SCAN", "program": "dft", "energy_above_hull_meV_per_atom": 35, "magnetic_order": "none"}, "notes_on_the_results": {"on_the_method": {"known_error": "We have no test on bands as narrow as its electrons' and holes', whose masses depend strongly on the functional, and whose real carriers often hop as small polarons."}}, "run_times": {"this_property": ["r²SCAN single point with band energies, 5 runs (28 atoms, 3×3×3 k-mesh): from 11 s (bands at 30 k-points) to 33 s (bands at 320 k-points) on 16 vCPUs (AMD EPYC), summing to 1.7 min.", "r²SCAN single point with band energies (28 atoms, 3×3×3 k-mesh, bands at 6 k-points): 13 s on 4 vCPUs (AMD EPYC).", "BoltzTraP2, band interpolation and Boltzmann transport (28 atoms, 14 bands, 364 irreducible k-points): 26 s on 4 vCPUs (Intel Xeon).", "Together these used 30 vCPU-minutes."]}}